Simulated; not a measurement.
{"formula": "BaNdInO4", "space_group": "P2_1/c", "property": "surface energy and band edges", "of": {"face": "(0 0 1)", "termination": "Ba, with O at 0.15 Å beneath it as cut"}, "method": {"name": "r²SCAN on a slab", "program": "our DFT code"}, "notes": ["The slab is bare and stoichiometric. A learned potential (PET-OMat) chose its cut and starting positions, from which r²SCAN relaxed it.", "The remaining notes are on the crystal's structure and ground state.", "Nd is calculated as trivalent, with its 4f electrons held in the core, so their moment and levels are left out. Its PAW file is pslibrary's, regenerated with an added f projector that was set by agreement with VASP.", "The gap in r²SCAN is usually too narrow, but the 4f levels that are left out, above all Pr's and Tb's, can really lie inside a wide gap, and make the real one narrower still."], "caution": "Some of these results are doubtful; see the notes after them.", "structure": {"cell": {"a": 9.132, "b": 6.081, "c": 8.291, "beta": 103.38}, "sites": [["Ba", "4e", 0.1465, 0.2486, 0.0288], ["Nd", "4e", 0.4525, 0.7475, 0.6068], ["In", "4e", 0.1678, 0.7443, 0.2938], ["O", "4e", 0.0141, 0.0137, 0.2273], ["O", "4e", 0.1819, 0.6928, 0.0475], ["O", "4e", 0.3492, 0.0075, 0.8753], ["O", "4e", 0.3865, 0.5471, 0.831]], "relaxed_in": "r²SCAN", "starting_structure": "a measured one from the Crystallography Open Database", "slab": {"atoms": 56, "thickness_A": 16.1, "surface_cell": {"a": 6.08, "b": 9.13, "gamma": 90.0}}}, "values": {"surface_energy_J_per_m2": null, "ionisation_energy_eV": null, "electron_affinity_eV": null}, "ground_state": {"method": "r²SCAN", "program": "our DFT code", "energy_above_hull_meV_per_atom": 0, "magnetic_order_without_4f_moments": "none"}, "notes_on_the_results": {"notes": ["More than 3.5 Å below the face, neighbouring atoms move 0.5 Å against each other as the slab relaxes, so it may no longer be a piece of this crystal. So its figures are unreliable, and none is given as a value.", "The cut breaks 14.4 Ba–O (2.79 to 2.94 Å), 7.2 Nd–O (2.48 to 2.55 Å) and 3.6 In–O (2.11 Å) bonds per nm², besides 3.6 Ba–O (3.53 Å) contacts, for the two new faces together."], "on_the_method": {"known_error": "None applies, since it gives no value."}}, "run_times": {"this_property": ["The learned potential PET-OMat, first guess at the structure, which DFT may not use (28 atoms): 9 s on 4 vCPUs (Intel Xeon).", "The learned potential PET-OMat, screening and relaxations of candidate slabs, 5 runs: from 76 s (at most 128 atoms, 1 face) to 7.4 min (at most 128 atoms, 14 faces) on 16 vCPUs, summing to 16 min.", "Our DFT code, r²SCAN relaxation in a fixed cell, 7 runs (6 k-points, cell with vacuum): from 19 s (56 atoms, 8 steps) to 64 s (56 atoms, 9 steps) on 16 vCPUs, summing to 5.3 min.", "Our DFT code, r²SCAN single point, 8 runs (cell with vacuum): from 13 s (56 atoms, 4 k-points) to 2.2 min (84 atoms, 8 k-points) on 16 vCPUs, summing to 7.3 min.", "Our DFT code, r²SCAN single point, 5 runs: from 15 s (28 atoms, 36 k-points) to 4.7 min (56 atoms, 4 k-points, cell with vacuum) on 4 vCPUs (Intel Xeon), summing to 11 min.", "Our DFT code, r²SCAN single point with band energies, 3 runs (84 atoms, cell with vacuum): from 55 s (8 k-points, bands at 17 k-points) to 2.5 min (12 k-points, bands at 14 k-points) on 16 vCPUs, summing to 5.9 min.", "Our DFT code, r²SCAN single point with band energies, 2 runs (28 atoms, bands at 1 k-point): 28 s (12 k-points) and 31 s (18 k-points) on 4 vCPUs (Intel Xeon).", "Our DFT code, HSE06 single point with band energies (28 atoms, 12 k-points, bands at 2 k-points): 2.7 min on 16 vCPUs (Intel Xeon).", "Our DFT code, HSE06 single point, 3 runs (56 atoms, 4 k-points, cell with vacuum): 1.7 to 2.4 h each on 16 vCPUs (Intel Xeon), summing to 6.0 h.", "Together these used 107 vCPU-hours.", "These runs were for 4 cuts of its faces together."]}}